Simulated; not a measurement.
{"formula": "LiScSiO4", "space_group": "Pnma", "property": "band gap under pressure", "method": {"name": "r²SCAN, from cells of slightly less and more volume with the shape and atoms relaxed, at 0 K", "program": "dft", "known_error": "In our tests of r²SCAN on nine mostly stiff crystals without moments, the gap's dE/d ln V was on average 1.0 eV from the measured one and its dE/dP 7 meV per GPa, though a soft crystal's error per GPa can be many times that."}, "notes": ["The remaining notes are on the crystal's structure and ground state.", "The gap in r²SCAN is typically 20 to 30% too narrow, by our tests."], "caution": "Some of these results are doubtful; see the notes after them.", "values": {"gap_slope_with_pressure_meV_per_GPa": null, "gap_slope_with_log_volume_eV": null, "least_direct_gap_slope_with_log_volume_eV": -3.09, "hydrostatic_bulk_modulus_GPa": 113}, "measured": ["Measured: bulk modulus 118 GPa (olivine, single crystal, 300 K, isothermal, K' fixed at 4, high-pressure X-ray diffraction)."], "structure": {"cell": {"a": 10.414, "b": 5.97, "c": 4.807}, "sites": [["Li", "4a", 0, 0, 0], ["Sc", "4c", 0.2256, 0.25, 0.4924], ["Si", "4c", 0.4094, 0.25, 0.9314], ["O", "4c", 0.0528, 0.25, 0.699], ["O", "4c", 0.4004, 0.25, 0.2646], ["O", "8d", 0.1679, 0.5393, 0.2824]], "relaxed_in": "r²SCAN", "starting_structure": "a measured one from the Crystallography Open Database"}, "ground_state": {"method": "r²SCAN", "program": "dft", "energy_above_hull_meV_per_atom": 0, "band_gap_eV": 5.29, "magnetic_order": "none"}, "notes_on_the_results": {"notes": ["With 2% less and more volume (steps of 0.02 in ln V), and the shape and atoms relaxed, the pressure changes by +2.36 and −2.18 GPa, which is a bulk modulus of 113 GPa. Each 1% of volume changes a by 0.34%, b by 0.33% and c by 0.33%.", "The r²SCAN gap changes by +61 meV when squeezed and by −76 meV when stretched. Those make no single slope, as the top of the valence bands moves to another k-point when squeezed. The squeezed side alone gives a dE/d ln V of −3.07 eV and the stretched side −3.82, and neither counts as a result.", "The least direct gap changes by +61 meV when squeezed and by −63 meV when stretched, so its dE/d ln V is −3.09 eV and its dE/dP is 27.3 meV per GPa."]}, "run_times": {"this_property": ["r²SCAN relaxation in a fixed cell, 6 runs (28 atoms, 140 k-points): from 12 s (1 step) to 33 s (5 steps) on 16 vCPUs (AMD EPYC), summing to 2.0 min.", "r²SCAN single point with band energies, 3 runs (28 atoms, 36 k-points): from 7 s (bands at 23 k-points) to 8 s (bands at 51 k-points) on 16 vCPUs (AMD EPYC), summing to 23 s.", "Together these used 38 vCPU-minutes."]}}